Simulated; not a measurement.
{"formula": "Na3Ca3InP4", "space_group": "P6_3mc", "property": "Raman spectrum", "method": {"name": "harmonic modes at Γ, from force constants, Born charges and Raman tensors by perturbation theory in r²SCAN, with Placzek's formula for a powder's areas at 532 nm and 300 K, off resonance", "program": "The DFT code, with our own scripts for the modes, their symmetries and their areas", "known_error": "In our tests on 40 insulators, half of 110 measured Raman lines were met within 1.4%, and nine in ten within 7%; the line of largest area was the one that is measured strongest in 8 of 10 crystals (whose spectra we took from memory), and no efficiency was set against a measured one."}, "notes": ["Strongest means of largest area. Widths aren't calculated, and a narrow line may stand taller.", "Only a few kinds of bond are examined in naming a mode's motion, so it may also stretch others.", "The remaining notes are on the crystal's structure and ground state.", "The gap in r²SCAN is typically 20 to 30% too narrow, by our tests."], "caution": "Some of these results are doubtful; see the notes after them.", "values": {"lines_allowed_by_symmetry": 28, "strongest_line_cm-1": 149, "strongest_line_percent_of_area": 46, "strongest_line_efficiency_1e-9_per_cm_per_sr": 1200, "total_efficiency_1e-9_per_cm_per_sr": 2600, "lines": [{"frequency_cm-1": 59, "symmetry": "E2", "area_percent_of_strongest": 3, "kinetic_energy_and_motion": "Ca 45%, P 35%, Na 17%"}, {"frequency_cm-1": 78, "symmetry": "E1", "area_percent_of_strongest": "<1", "kinetic_energy_and_motion": "Na 78%"}, {"frequency_cm-1": 87, "symmetry": "E2", "area_percent_of_strongest": 2, "kinetic_energy_and_motion": "Na 55%, Ca 26%"}, {"frequency_cm-1": 92, "symmetry": "E2", "area_percent_of_strongest": 8, "kinetic_energy_and_motion": "In 55%, Ca 18%"}, {"frequency_cm-1": 98, "symmetry": "E2", "area_percent_of_strongest": 7, "kinetic_energy_and_motion": "Na 49%, Ca 35%"}, {"frequency_cm-1": 100, "symmetry": "E1", "area_percent_of_strongest": 4, "kinetic_energy_and_motion": "Na 48%, P 21%, Ca 16%"}, {"frequency_cm-1": 104, "symmetry": "A1", "area_percent_of_strongest": 16, "kinetic_energy_and_motion": "Na 66%, In 30%"}, {"frequency_cm-1": 136, "symmetry": "E2", "area_percent_of_strongest": 2, "kinetic_energy_and_motion": "Ca 72%, Na 20%"}, {"frequency_cm-1": 142, "symmetry": "A1", "area_percent_of_strongest": 2, "kinetic_energy_and_motion": "Ca 49%, In 25%, Na 20%"}, {"frequency_cm-1": 142, "symmetry": "E1", "area_percent_of_strongest": 3, "kinetic_energy_and_motion": "P 32%, Na 28%, In 23%"}, {"frequency_cm-1": 149, "symmetry": "A1", "area_percent_of_strongest": 100, "kinetic_energy_and_motion": "Na 66%, Ca 23%"}, {"frequency_cm-1": 154, "symmetry": "E2", "area_percent_of_strongest": "<1", "kinetic_energy_and_motion": "P 52%, Na 26%, Ca 17%"}, {"frequency_cm-1": 162, "symmetry": "E1", "area_percent_of_strongest": 1, "kinetic_energy_and_motion": "P 57%, Na 25%, Ca 17%"}, {"frequency_cm-1": 176, "symmetry": "E1", "area_percent_of_strongest": 3, "kinetic_energy_and_motion": "Ca 69%, P 18%"}, {"frequency_cm-1": 183, "symmetry": "E2", "area_percent_of_strongest": "<1", "kinetic_energy_and_motion": "Ca 51%, P 35%"}, {"frequency_cm-1": 183, "symmetry": "A1", "area_percent_of_strongest": 5, "kinetic_energy_and_motion": "Ca 61%, P 33%"}, {"frequency_cm-1": 183, "symmetry": "E1", "area_percent_of_strongest": 9, "kinetic_energy_and_motion": "P 43%, Ca 40%"}, {"frequency_cm-1": 187, "symmetry": "A1", "area_percent_of_strongest": 2, "kinetic_energy_and_motion": "P 37%, Ca 33%, Na 30%"}, {"frequency_cm-1": 194, "symmetry": "E1", "area_percent_of_strongest": 4, "kinetic_energy_and_motion": "Ca 44%, P 44%"}, {"frequency_cm-1": 195, "symmetry": "E2", "area_percent_of_strongest": 2, "kinetic_energy_and_motion": "P 64%, Na 20%"}, {"frequency_cm-1": 209, "symmetry": "E1", "area_percent_of_strongest": 2, "kinetic_energy_and_motion": "P 60%, Ca 29%"}, {"frequency_cm-1": 230, "symmetry": "E2", "area_percent_of_strongest": 4, "kinetic_energy_and_motion": "Na 70%"}, {"frequency_cm-1": 248, "symmetry": "E2", "area_percent_of_strongest": "<1", "kinetic_energy_and_motion": "P 82%; bends InP₄ groups"}, {"frequency_cm-1": 257, "symmetry": "E1", "area_percent_of_strongest": 3, "kinetic_energy_and_motion": "Na 58%, Ca 25%, P 15%"}, {"frequency_cm-1": 301, "symmetry": "A1", "area_percent_of_strongest": 18, "kinetic_energy_and_motion": "P 90%; stretches In–P antisymmetrically"}, {"frequency_cm-1": 316, "symmetry": "E2", "area_percent_of_strongest": 3, "kinetic_energy_and_motion": "P 78%; stretches In–P antisymmetrically"}, {"frequency_cm-1": 326, "symmetry": "E1", "area_percent_of_strongest": "<1", "kinetic_energy_and_motion": "P 78%; stretches In–P antisymmetrically"}, {"frequency_cm-1": 332, "symmetry": "A1", "area_percent_of_strongest": 6, "kinetic_energy_and_motion": "P 97%; stretches In–P"}], "optical_modes_by_where_symmetry_allows_them": {"Raman": "11E2", "Raman and infrared": "7A1 + 10E1", "neither Raman nor infrared": "3A2 + 8B1 + 3B2"}, "mean_electronic_permittivity": 6.59}, "structure": {"cell": {"a": 9.354, "c": 7.103}, "sites": [["Na", "6c", 0.1364, 0.8636, 0], ["Ca", "6c", 0.472, 0.528, 0.3372], ["In", "2b", "1/3", "2/3", 0.7171], ["P", "2b", "1/3", "2/3", 0.0799], ["P", "6c", 0.1862, 0.8138, 0.5988]], "relaxed_in": "r²SCAN", "starting_structure": "a measured one from the Crystallography Open Database"}, "ground_state": {"method": "r²SCAN", "program": "dft", "energy_above_hull_meV_per_atom": 5, "magnetic_order": "none"}, "notes_on_the_results": {"notes": ["In the vibration at 149 cm⁻¹, with the largest move of an atom taken as 0.1 Å, the first-order changes of length include −0.01 to +0.02 Å for In–P (2.53 to 2.58 Å long), −0.03 to +0.09 Å for Na–P (2.79 to 3.24 Å long, and changing most at 3.24) and −0.04 to +0.04 Å for Ca–P (2.90 to 3.31 Å long, and changing most at 3.31).", "For the three strongest lines, the sites with at least 15% of the kinetic energy are: Na (66%) and Ca (23%) in the A1 line at 149 cm⁻¹; P1 (86%) in the A1 line at 301 cm⁻¹; Na (66%) and In (30%) in the A1 line at 104 cm⁻¹. An element's sites are numbered in the structure's order.", "With a least direct gap of only 1.30 eV in r²SCAN, the Raman strengths are rough, and in our test a gap of 1.2 eV gave ZnO the wrong strongest line. They grow fast as a gap narrows, so any error in the gap shows in them, and a laser of 2.33 eV that is near the real gap, or above it, gives other strengths, by resonance.", "Polar modes are given at their transverse frequencies, with only the Raman area that is scattered within about 15 cm⁻¹ of those. Their longitudinal and oblique waves scatter at other frequencies, up to 348 cm⁻¹, and are left out of the lines, the total and the shares.", "A separate calculation of its harmonic spectrum, by frozen waves, found no imaginary mode at its own wavevectors."]}, "run_times": {"this_property": ["r²SCAN DFPT Γ-point phonons, permittivity and Born charges with their ground state (22 atoms, 80 k-points, further k-points of its own for the field's response): 80 s on 16 vCPUs (AMD EPYC).", "r²SCAN DFPT Raman tensors and χ⁽²⁾ with their ground state (22 atoms, 36 k-points, 175-point k-mesh for the density and further k-points of its own for the field's response): 9.1 min on 16 vCPUs (Intel Xeon).", "Together these used 2.8 vCPU-hours."]}}